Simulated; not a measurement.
{"formula": "GeSe", "space_group": "Fm-3m", "property": "phonon-limited electrical resistivity", "method": {"name": "An attempt at harmonic phonons and their coupling to the electrons by linear response in r²SCAN, without spin–orbit coupling", "program": "dft", "known_error": "In our tests it gave 0.35 to 1.6 times the measured resistivities of 37 compounds, and typically 0.85 times."}, "notes": ["The remaining notes are on the crystal's structure and ground state.", "A real form can lie above another if it is made at high pressure or temperature. DFT can also misrank two forms, as r²SCAN puts rutile above anatase, and hcp Co above bcc."], "caution": "The crystal's structure or ground state is in some doubt; see the notes after the results.", "values": {"resistivity_300K_microohm_cm": null}, "structure": {"cell": {"a": 5.619}, "sites": [["Ge", "4a", 0, 0, 0], ["Se", "4b", 0.5, 0.5, 0.5]], "relaxed_in": "r²SCAN", "starting_structure": "a calculated one from the Materials Project"}, "ground_state": {"method": "r²SCAN", "program": "dft", "energy_above_hull_meV_per_atom": 100, "magnetic_order": "none"}, "notes_on_the_results": {"notes": ["No value is given. On its mesh of k-points, and without spin–orbit coupling, r²SCAN gives it a gap of about 0.4 eV, so the linear response wasn't started. The crystal may be a semiconductor, or a semimetal whose small pockets that mesh misses.", "The remaining notes are on the crystal's structure and ground state.", "Another structure of this formula, one from Alexandria in space group R-3m, whose strongest bonds, judged by their lengths, form layers, lies 97 meV per atom below the crystal.", "Another structure of this formula, a measured one (COD 1528768) in space group Pnma, whose strongest bonds, judged by their lengths, form layers, lies 64 meV per atom below the crystal.", "The ground state's bands, in r²SCAN, touch or overlap only slightly, and that functional can close a real gap."]}, "run_times": {"this_property": ["r²SCAN single point, 2 runs (2 atoms): 4 s (1,024 k-points) and 5 s (6×6×6 k-mesh) on 4 vCPUs (AMD EPYC).", "r²SCAN relaxation, 2 runs (2 atoms, 2 steps): 7 s (2,000 k-points) and 9 s (17×17×17 k-mesh) on 4 vCPUs (AMD EPYC).", "Together these used 1.7 vCPU-minutes."]}}